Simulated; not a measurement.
{"formula": "LaCuSeS", "space_group": "P2_1/c", "property": "band gap under pressure", "method": {"name": "r²SCAN, from cells of slightly less and more volume with the shape and atoms relaxed, at 0 K", "program": "dft", "known_error": "In our tests of r²SCAN on nine mostly stiff crystals without moments, the gap's dE/d ln V was on average 1.0 eV from the measured one and its dE/dP 7 meV per GPa, though a soft crystal's error per GPa can be many times that."}, "notes": ["The remaining notes are on the crystal's structure and ground state.", "r²SCAN puts Cu's and Ag's filled d levels too high, so such a compound's gap is typically 0.6 to 1.1 eV too narrow, and can close."], "structure": {"cell": {"a": 6.519, "b": 7.499, "c": 7.166, "beta": 96.47}, "sites": [["La", "4e", 0.1724, 0.0437, 0.2898], ["Cu", "4e", 0.4302, 0.6626, 0.4551], ["Se", "4e", 0.396, 0.1101, 0.7237], ["S", "4e", 0.0935, 0.7267, 0.4999]], "relaxed_in": "r²SCAN", "starting_structure": "a guess, made by putting other elements into another crystal's structure, and relaxing or resizing it with learned potentials"}, "values": {"gap_slope_with_pressure_meV_per_GPa": -18.6, "gap_slope_with_log_volume_eV": 1.23, "least_direct_gap_slope_with_log_volume_eV": 1.23, "hydrostatic_bulk_modulus_GPa": 66.0}, "ground_state": {"method": "r²SCAN", "program": "dft", "energy_above_hull_meV_per_atom": 0, "band_gap_eV": 1.12, "magnetic_order": "none"}, "notes_on_the_results": {"notes": ["With 2% less and more volume (steps of 0.02 in ln V), and the shape and atoms relaxed, the pressure changes by +1.38 and −1.26 GPa, which is a bulk modulus of 66.0 GPa. Each 1% of volume changes a by 0.55%, b by 0.17% and c by 0.28%, and the angles too.", "The r²SCAN gap changes by −26 meV when squeezed and by +23 meV when stretched, so dE/d ln V is 1.23 eV and dE/dP is −18.6 meV per GPa.", "The gap stays direct, so the least direct gap has nearly the same slope."]}, "run_times": {"this_property": ["r²SCAN relaxation in a fixed cell, 9 runs (16 atoms, 120 k-points): from 16 s to 54 s (both of those: 3 steps) on 16 vCPUs, summing to 6.3 min.", "r²SCAN single point with band energies, 3 runs (16 atoms, 36 k-points, bands at 49 k-points): 9 to 22 s each on 16 vCPUs (Intel Xeon), summing to 48 s.", "Together these used 1.9 vCPU-hours."]}}